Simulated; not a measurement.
{"formula": "NiSc6Br10", "space_group": "P-1", "property": "spin–orbit splittings at the band edges", "method": {"name": "r²SCAN with spin–orbit coupling", "program": "dft", "known_error": "In our tests on 11 semiconductors with no atom heavier than tellurium, r²SCAN's split-off energies were typically 5% under the measured ones (in Carrier and Wei, arXiv:cond-mat/0403409), while its gaps are usually too narrow, and its spin splittings have had only one test against measurement (Sakano et al., arXiv:1205.3005)."}, "notes": ["The bands, and so the gap, were made self-consistent with spin–orbit coupling, with no atom moved.", "The crystal has an inversion, which with time reversal keeps every level twofold, so no band's spins are split.", "Coordinates of k are in the reciprocal axes of the conventional cell."], "caution": "The crystal's structure or ground state is in some doubt; see the notes after the results.", "values": {"r²SCAN_gap_without_the_coupling_eV": 0.75, "r²SCAN_gap_with_the_coupling_eV": 0.75, "valence_top_at": "zone-boundary point k = (0.5, 0, 0)", "conduction_bottom_at": "zone-boundary point k = (0.5, −0.5, 0)", "valence_spin_splitting_meV": 0, "valence_spin_splitting_coefficient_α_eV_Å": 0, "conduction_spin_splitting_meV": 0, "conduction_spin_splitting_coefficient_α_eV_Å": 0}, "structure": {"cell": {"a": 6.764, "b": 8.516, "c": 8.542, "alpha": 107.55, "beta": 97.04, "gamma": 104.94}, "sites": [["Ni", "1a", 0, 0, 0], ["Sc", "2i", 0.0289, 0.7069, 0.9111], ["Sc", "2i", 0.1171, 0.0407, 0.7535], ["Sc", "2i", 0.3568, 0.1305, 0.1713], ["Br", "2i", 0.0878, 0.3704, 0.8199], ["Br", "2i", 0.2111, 0.7367, 0.6478], ["Br", "2i", 0.2624, 0.0886, 0.4622], ["Br", "2i", 0.3554, 0.4542, 0.274], ["Br", "2i", 0.4536, 0.8168, 0.0921]], "relaxed_in": "r²SCAN+rVV10", "starting_structure": "a guess, made by putting other elements into another crystal's structure, and relaxing or resizing it with learned potentials"}, "ground_state": {"method": "r²SCAN+rVV10", "program": "dft", "energy_above_hull_meV_per_atom": 0, "magnetic_order": "none"}, "notes_on_the_results": {"notes": ["Without the coupling, neither edge is a threefold level that lies clear of the other bands, so no split-off energy is given.", "The remaining notes are on the crystal's structure and ground state.", "At its size, the gap in r²SCAN+rVV10 is typically 20 to 40% too narrow, by our tests, and can be under half the real one."]}, "run_times": {"this_property": ["r²SCAN single point (17 atoms, 36 k-points): 26 s on 4 vCPUs (Intel Xeon).", "r²SCAN single point (17 atoms, 96 k-points): 31 s on 16 vCPUs (Intel Xeon).", "r²SCAN single point with band energies, 3 runs (17 atoms, 60 k-points): from 23 s (bands at 30 k-points) to 51 s (bands at 179 k-points) on 16 vCPUs (Intel Xeon), summing to 1.7 min.", "r²SCAN+SOC single point with band energies (17 atoms, 36 k-points, with a search for the band edges over many further k-points): 37 s on 16 vCPUs (Intel Xeon).", "Together these used 47 vCPU-minutes."]}}